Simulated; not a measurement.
{"formula": "In2SiTe", "space_group": "I-42d", "property": "quasiparticle band gap", "method": {"name": "G₀W₀ from r²SCAN, without phonons or spin–orbit coupling, but for the values that name the coupling", "program": "dft", "known_error": "In our tests on 16 semiconductors with heavy atoms, none an oxide, G₀W₀ from r²SCAN missed the measured band gap by 0.2 eV on average without spin–orbit coupling, and by 0.13 with it."}, "notes": ["For the gap with spin–orbit coupling, each band edge is moved as the coupling moves it in r²SCAN.", "The DFT code gives the quasiparticle levels, and our own scripts extrapolate them in plane waves and k-points and interpolate them onto a denser mesh of k-points."], "caution": "Some of these results are doubtful; see the notes after them.", "structure": {"cell": {"a": 6.312, "c": 12.643}, "sites": [["In", "8d", 0.2011, 0.25, 0.125], ["Si", "4a", 0, 0, 0], ["Te", "4b", 0, 0, 0.5]], "relaxed_in": "r²SCAN+rVV10", "starting_structure": "a calculated one from the Alexandria database"}, "values": {"band_gap_eV": 1.16, "gap_type": "direct", "valence_top_at": "Γ", "conduction_bottom_at": "Γ", "least_direct_gap_eV": 1.16, "numerical_error_eV": 0.06, "quasiparticle_weight_at_valence_top": 0.76, "quasiparticle_weight_at_conduction_bottom": 0.77, "gap_between_the_same_states_in_r²SCAN_eV": 0.86, "gap_between_the_same_states_with_bare_exchange_eV": 5.3, "band_gap_with_spin_orbit_eV": 1.03, "least_direct_gap_with_spin_orbit_eV": 1.03}, "ground_state": {"method": "r²SCAN+rVV10", "program": "dft", "energy_above_hull_meV_per_atom": 81, "band_gap_eV": 0.84, "band_gap_with_spin_orbit_eV": 0.71, "magnetic_order": "none"}, "notes_on_the_results": {"notes": ["Those differ slightly, which adds to the error of any difference between the runs, and can by itself fail a check.", "G₀W₀ starts from r²SCAN without rVV10, whose gap on this structure is 0.86 eV.", "On 75 k-points, with the screening and the empty bands cut off at 100 eV, G₀W₀'s gap is an unconverged 1.15 eV. Extrapolating the mesh, from 32 and 75 points, changes that by +0.03 eV. Extrapolating the basis, by runs with harder PAW files and cutoffs of up to 260 eV on a coarser mesh, and by a remainder that is fitted to higher cutoffs in small cells, changes it by −0.02 eV. The numerical error is about ±0.06 eV, mostly from the basis."]}, "run_times": {"this_property": ["G₀W₀@r²SCAN quasiparticle energies with their ground state, 2 runs (8 atoms, 618 bands, 100 eV screening cutoff): 6 s (4 k-points) and 32 s (32 k-points) on 4 vCPUs (AMD EPYC).", "G₀W₀@r²SCAN quasiparticle energies with their ground state (8 atoms, 75 k-points, 618 bands, 100 eV screening cutoff): 46 s on 16 vCPUs (AMD EPYC).", "G₀W₀@r²SCAN quasiparticle energies with their ground state, 2 runs (8 atoms, 4 k-points): 1.9 min (677 bands, 105 eV screening cutoff) and 3.1 min (1,274 bands, 165 eV screening cutoff) on 4 vCPUs (AMD EPYC).", "G₀W₀@r²SCAN quasiparticle energies with their ground state (8 atoms, 4 k-points, 2,459 bands, 260 eV screening cutoff): 8.5 min on 16 vCPUs (AMD EPYC).", "r²SCAN+rVV10 single point with band energies (8 atoms, 5×5×5 k-mesh, bands at 15 k-points): 14 s on 4 vCPUs (AMD EPYC).", "r²SCAN single point, 2 runs (8 atoms): 7 s (36 k-points) and 9 s (147 k-points) on 4 vCPUs (AMD EPYC).", "r²SCAN single point with band energies, 4 runs (8 atoms, 5×5×5 k-mesh): from 7 s (bands at 11 k-points) to 19 s (bands at 61 k-points) on 4 vCPUs (AMD EPYC), summing to 50 s.", "r²SCAN+SOC single point with band energies (8 atoms, 75 k-points, with a search for the band edges over many further k-points): 15 s on 16 vCPUs (AMD EPYC).", "Together these used 3.0 vCPU-hours."]}}